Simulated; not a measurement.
{"property": "core-level binding energies and their shifts (XPS)", "surface": "α-cristobalite SiO₂(101) with 4.9 single silanols per nm²", "species": "What this step leaves on the surface.", "step": "Co-reactant's ligand exchange, on α-cristobalite SiO₂(101) with 4.9 single silanols per nm²: first Hf(MeCp)₂Me(OMe) binds at O–H and loses Me as CH₄; and in this step H₂O replaces the grafted group's MeCp with OH, releasing MeCpH", "equation": "O–Hf(MeCp)₂(OMe)* + H₂O → O–Hf(MeCp)(OH)(OMe)* + MeCpH", "notation": "A star marks what is bound to the surface. The atoms before a grafted atom count the surface's hydrogens that its ligands have taken, and it may be bonded to more. MeCp is methylcyclopentadienyl, Me is methyl and OMe is methoxo.", "molecules": ["Hf(MeCp)₂Me(OMe), methoxo(methyl)bis(methylcyclopentadienyl)hafnium", "H₂O, water", "MeCpH, 1-methylcyclopentadiene"], "structure_from": "r²SCAN+rVV10 in our DFT code relaxed it, after a search with a learned potential. In that functional the step's energy is -0.07 eV, where a negative one is downhill. That doesn't show that the step occurs, and the product may have lower forms.", "series": ["Core levels after a step on α-cristobalite SiO₂(101) with 4.9 single silanols per nm²: first M(MeCp)₂Me(OMe) binds at O–H and loses Me as CH₄; and in this step H₂O replaces the grafted group's MeCp with OH, releasing MeCpH, changing the central atom M", "Core levels after a step on α-cristobalite SiO₂(101) with 4.9 single silanols per nm²: first Hf(MeCp)₂Me(OMe) binds at O–H and loses Me as CH₄; and in this step H₂O replaces the grafted group's L with OH, releasing HL, changing which ligand L reacts"], "slab": "The slab was cut from the bulk crystal, with two sheets of tetrahedra. Its lowest layers are held at the bulk's places, and their cut bonds are capped with H. Its top was annealed with the learned potential PET-MAD-S 1.6, and r²SCAN+rVV10 then chose among several forms. Here its cell has 66 O, 32 Si, 26 H, Hf and 7 C in all, on 1.63 nm², which makes 0.61 of the added species per nm².", "definition": "A binding energy is the energy that takes one electron out of that atom's core shell, with the other electrons relaxed and the nuclei held, as in the main line of an X-ray photoelectron spectrum (XPS). It counts from the clean face's vacuum level, with the substrate's own lines held where they are on the clean face, as spectra are aligned in practice. A measured spectrum counts from the sample's Fermi level, and so lies several eV lower, so it's the distances between the lines here, the substrate's included, that compare with one. A shift is this line less the other, so that a positive one is a higher binding energy. Its initial-state part is the change in the depth of the shell's Kohn–Sham level without a hole, and its final-state part is the rest, which is negative where the hole is better screened. Satellites, multiplets and vibrations are left out.", "method": "Plane-wave PAW DFT in VASP 6.6.1, in r²SCAN, HSE06 and PBEsol, all on that one structure, with a cutoff of 450 eV, real-space projectors, Gaussian smearing of 0.05 eV, the Γ point, and the Coulomb kernel cut off across the vacuum. The PAW files are O, Si_GW, H, Hf_sv_GW and C. Each energy is the difference of two self-consistent total energies, with and without the hole (ΔSCF). The hole is spherical and has no spin, and the rest of the core is frozen. The runs have no spin. The electron leaves the slab. Our own classical correction turns the thin slab, with a hole in every cell, into a thick solid with one hole. It treats the hole as a charge in a layered dielectric (after Komsa and Pasquarello, Phys. Rev. Lett. 110, 095505, 2013), whose permittivity is the slab's own answer to a field in r²SCAN. With a hole the bands' fillings are held, with few or no empty bands, so VASP's warnings of too few bands and of their order are expected. The energy is minimised until a step gains under 3 meV, or for at most 16 steps (twice, if those still gain over 30), in PBEsol from the ground state's orbitals, and then in each other functional from the last one's. That aims at the state which grows out of the ground state, though where the hole pulls an empty level down, electrons can drift into it. Charges are Bader's, from critic2, and count the hole's own. They're only a rough guide to a shift, since a hole makes its atom's basin swell, and the border between two atoms of one element moves easily. So a species' gain of Bader electrons overstates what the hole draws from the slab, most of all where its atom is bonded to the surface. A bond here is a distance within about 0.4 Å of the sum of two covalent radii.", "scale": "The calculation gives only differences, so each functional is made to match one measured line of each element, which no shift depends on: Hf 4f7/2 at 14.2 eV from the Fermi level in hafnium (as given by the X-Ray Data Booklet), with HSE06 made to match r²SCAN on HfCl4 gas instead; O 1s at 539.9 eV in H2O gas (as given by Ozaki et al., 2016); C 1s at 290.84 eV in CH4 gas (as given by Wang and Chong, 2025); Si 2p3/2 at 107.1 eV in SiH4 gas (our estimate from the 107.3 eV that Ozaki et al., 2016 give for Si 2p, which we take for the doublet's centre). ", "known_errors": "Our lab check was on OH, water and small molecules on oxides, half of them on TiO₂. r²SCAN missed 14 measured shifts between two lines of one element in one sample by 0.30 eV on average, or 11% of their mean size (HSE06 by 0.31 eV and PBEsol by 0.29 eV), and by 1.1 at most, and had the right sign in 14 of the 14 of 0.2 eV or more. It missed 4 distances between lines of unlike elements by 0.34 eV on average, or 0.16% (HSE06 by 0.26 eV and PBEsol by 0.53 eV), and by 0.5 at most. That met our own marks. It had no case like this one, with such a species on this sort of substrate, so these values' errors may be larger. A transition metal's own line in a compound is less sure: r²SCAN missed 6 measured shifts of Ti, Cr, Fe and Co between gases by 0.45 eV on average, or 18% (HSE06 by 0.30 eV). The scale of Hf is set in a metallic crystal, and carries over to other materials less well. On such scales r²SCAN's binding energies of gases were off from measurements by -0.1 to +0.1 eV for Sn, -1.2 to -0.3 eV for Ti, -1.1 to -0.3 eV for Cr, +0.3 to +0.4 eV for Fe and +0.2 to +0.9 eV for Co (at most 0.3%), and no other element was tested. A distance between such a line and another element's has that error too, and shifts between like compounds should be surer. On the molecules by which we chose the PAW files, r²SCAN's shifts differed on average from those of all-electron PySCF, whose whole core relaxes, by 0.04 eV for Hf (2%; 3 molecules; 0.25 eV in the final-state part alone), 0.03 eV for O (2%; 8 molecules; 0.05 eV in the final-state part alone), 0.05 eV for C (1%; 10 molecules; 0.03 eV in the final-state part alone) and 0.18 eV for Si (7%; 6 molecules; 0.11 eV in the final-state part alone). In tests on a few insulators and semiconductors, a line moved by 0.03 eV on average and 0.16 at most with the holes twice as far apart, at the same coverage (21 holes, in PBEsol); by 0.03 eV on average and 0.10 at most with a thicker slab (9 holes, in PBEsol); by 0.01 eV on average and 0.08 at most with a finer k-mesh (15 holes, in PBEsol); by 0.03 eV on average and 0.13 at most with a cutoff of 600 eV and exact projectors (9 holes, in r²SCAN). Between our thin slabs of one compound, the distance of the substrate's own lines from each other varies by up to about 0.4 eV (0.7 in SrTiO₃). No shift of a surface species from a free molecule was checked against measurements, and such a one also has the error of the face's vacuum level. The lines are for this coverage, and include the field of the species in the other cells. In three PBEsol tests outside metals, a quarter of the coverage moved a line by 0.14 to 0.37 eV, or 14 to 27% of the species' change to the vacuum level. A line also depends on its structure: bonds 0.02 Å shorter moved one molecule's Hf 4f by 0.22 eV.", "substrate": {"about": "Its own lines are of a hole on one atom near the clean slab's middle, which is only 4 Å under its outermost atoms, moved by their initial-state shifts to the mean of that element's atoms there.", "binding_energy_eV": {"Si 2p3/2": {"r²SCAN": 108.64, "HSE06": 108.69, "PBEsol": 108.4}, "O 1s": {"r²SCAN": 537.97, "HSE06": 537.95, "PBEsol": 537.94}}, "electronic_permittivity_in_the_slab's_middle_in_r²SCAN": 2.2, "change_of_the_vacuum_level_from_the_clean_face's_in_r²SCAN_eV": -0.66}, "lines": [{"line": "Hf 4f7/2", "atom": "Hf1", "which_is": "Hf in C7H11HfO2, bonded to 2 O and 5 C, and to O of the surface", "atoms_like_it_with_itself": 1, "bond_lengths_ang": {"O": [1.94, 1.95], "C": [2.48, 2.5, 2.5, 2.52, 2.54], "surface O": [1.94]}, "height_over_the_clean_face's_outermost_heavy_atom_ang": 1.7, "binding_energy_eV": {"r²SCAN": 22.14, "HSE06": 22.1, "PBEsol": 21.82}, "shifts": [{"from": "free Hf(MeCp)2Me(OMe)'s Hf bonded to O and 11 C", "eV": {"r²SCAN": 1.31, "HSE06": 1.41, "PBEsol": 1.2}, "initial-state_part_in_r²SCAN_eV": 1.39, "final-state_part_in_r²SCAN_eV": -0.08}], "in_r²SCAN": {"bader_charge_without_and_with_the_hole_e": [2.48, 2.54], "species'_gain_of_bader_electrons_with_the_hole": 0.22, "correction_for_the_hole's_images_already_included_eV": 2.27}}, {"line": "O 1s", "atom": "O2", "which_is": "O in C7H11HfO2, bonded to H and Hf", "atoms_like_it_with_itself": 1, "bond_lengths_ang": {"H": [0.97], "Hf": [1.95]}, "hydrogen_bonds": ["accepted from O, 1.68 Å from the H", "donated to O, 1.96 Å from the H"], "height_over_the_clean_face's_outermost_heavy_atom_ang": 1.4, "binding_energy_eV": {"r²SCAN": 537.28, "HSE06": 537.25, "PBEsol": 537.31}, "shifts": [{"from": "the substrate's own line", "eV": {"r²SCAN": -0.69, "HSE06": -0.7, "PBEsol": -0.63}, "initial-state_part_in_r²SCAN_eV": -0.34, "final-state_part_in_r²SCAN_eV": -0.35}, {"from": "free H2O's O bonded to 2 H", "eV": {"r²SCAN": -2.62, "HSE06": -2.65, "PBEsol": -2.59}, "initial-state_part_in_r²SCAN_eV": 0.25, "final-state_part_in_r²SCAN_eV": -2.87}], "in_r²SCAN": {"bader_charge_without_and_with_the_hole_e": [-1.35, -0.83], "species'_gain_of_bader_electrons_with_the_hole": 0.15, "correction_for_the_hole's_images_already_included_eV": 2.22}}, {"line": "C 1s", "atom": "C3", "which_is": "C in C7H11HfO2, bonded to 3 H and O", "atoms_like_it_with_itself": 1, "bond_lengths_ang": {"H": [1.09, 1.09, 1.09], "O": [1.41]}, "height_over_the_clean_face's_outermost_heavy_atom_ang": 1.9, "binding_energy_eV": {"r²SCAN": 292.01, "HSE06": 292.03, "PBEsol": 291.93}, "shifts": [{"from": "free Hf(MeCp)2Me(OMe)'s C bonded to 3 H and O", "eV": {"r²SCAN": 0.28, "HSE06": 0.32, "PBEsol": 0.22}, "initial-state_part_in_r²SCAN_eV": 0.72, "final-state_part_in_r²SCAN_eV": -0.44}], "in_r²SCAN": {"bader_charge_without_and_with_the_hole_e": [0.46, -0.55], "species'_gain_of_bader_electrons_with_the_hole": 0.08, "correction_for_the_hole's_images_already_included_eV": 2.26}}, {"line": "O 1s", "atom": "O4", "which_is": "O in C7H11HfO2, bonded to C and Hf", "atoms_like_it_with_itself": 1, "bond_lengths_ang": {"C": [1.41], "Hf": [1.94]}, "hydrogen_bonds": ["accepted from O, 1.87 Å from the H"], "height_over_the_clean_face's_outermost_heavy_atom_ang": 1.6, "binding_energy_eV": {"r²SCAN": 537.28, "HSE06": 537.25, "PBEsol": 537.4}, "shifts": [{"from": "the substrate's own line", "eV": {"r²SCAN": -0.69, "HSE06": -0.7, "PBEsol": -0.54}, "initial-state_part_in_r²SCAN_eV": -0.12, "final-state_part_in_r²SCAN_eV": -0.57}, {"from": "free Hf(MeCp)2Me(OMe)'s O bonded to C and Hf", "eV": {"r²SCAN": 0.84, "HSE06": 0.9, "PBEsol": 0.78}, "initial-state_part_in_r²SCAN_eV": 1.3, "final-state_part_in_r²SCAN_eV": -0.46}], "in_r²SCAN": {"bader_charge_without_and_with_the_hole_e": [-1.22, -0.7], "species'_gain_of_bader_electrons_with_the_hole": 0.12, "correction_for_the_hole's_images_already_included_eV": 2.24}}, {"line": "C 1s", "atom": "C5", "which_is": "C in C7H11HfO2, bonded to 3 C and Hf", "atoms_like_it_with_itself": 1, "bond_lengths_ang": {"C": [1.42, 1.42, 1.49], "Hf": [2.54]}, "height_over_the_clean_face's_outermost_heavy_atom_ang": 2.8, "binding_energy_eV": {"r²SCAN": 290.66, "HSE06": 290.79, "PBEsol": 290.73}, "shifts": [{"from": "free Hf(MeCp)2Me(OMe)'s C bonded to 3 C and Hf", "eV": {"r²SCAN": 0.66, "HSE06": 0.7, "PBEsol": 0.61}, "initial-state_part_in_r²SCAN_eV": 1.01, "final-state_part_in_r²SCAN_eV": -0.35}], "in_r²SCAN": {"bader_charge_without_and_with_the_hole_e": [-0.22, -1.25], "species'_gain_of_bader_electrons_with_the_hole": 0.09, "correction_for_the_hole's_images_already_included_eV": 2.34}}, {"line": "C 1s", "atom": "C6", "which_is": "C in C7H11HfO2, bonded to H, 2 C and Hf", "atoms_like_it_with_itself": 4, "bond_lengths_ang": {"H": [1.08], "C": [1.42, 1.42], "Hf": [2.5]}, "height_over_the_clean_face's_outermost_heavy_atom_ang": 3.5, "binding_energy_eV": {"r²SCAN": 290.39, "HSE06": 290.51, "PBEsol": 290.43}, "shifts": [{"from": "free Hf(MeCp)2Me(OMe)'s C bonded to H, 2 C and Hf (the mean of 8 such atoms, at 289.80 eV in r²SCAN, which lie from 289.61 to 289.94)", "eV": {"r²SCAN": 0.59, "HSE06": 0.63, "PBEsol": 0.54}, "initial-state_part_in_r²SCAN_eV": 0.95, "final-state_part_in_r²SCAN_eV": -0.36}], "in_r²SCAN": {"bader_charge_without_and_with_the_hole_e": [-0.12, -1.29], "species'_gain_of_bader_electrons_with_the_hole": 0.09, "range_of_the_like_atoms'_initial-state_shifts_from_this_one_eV": [-0.06, 0.1], "correction_for_the_hole's_images_already_included_eV": 2.36}}, {"line": "C 1s", "atom": "C7", "which_is": "C in C7H11HfO2, bonded to 3 H and C", "atoms_like_it_with_itself": 1, "bond_lengths_ang": {"H": [1.09, 1.09, 1.09], "C": [1.49]}, "height_over_the_clean_face's_outermost_heavy_atom_ang": 1.9, "binding_energy_eV": {"r²SCAN": 290.65, "HSE06": 290.7, "PBEsol": 290.59}, "shifts": [{"from": "free Hf(MeCp)2Me(OMe)'s C bonded to 3 H and C", "eV": {"r²SCAN": 0.16, "HSE06": 0.2, "PBEsol": 0.1}, "initial-state_part_in_r²SCAN_eV": 0.65, "final-state_part_in_r²SCAN_eV": -0.49}], "in_r²SCAN": {"bader_charge_without_and_with_the_hole_e": [0.02, -1.12], "species'_gain_of_bader_electrons_with_the_hole": 0.04, "correction_for_the_hole's_images_already_included_eV": 2.29}}, {"line": "O 1s", "atom": "O8", "which_is": "surface O bonded to Si, and to Hf of the species", "atoms_like_it_with_itself": 1, "bond_lengths_ang": {"Si": [1.59], "species Hf": [1.94]}, "height_over_the_clean_face's_outermost_heavy_atom_ang": 0.1, "binding_energy_eV": {"r²SCAN": 536.82, "HSE06": 536.79, "PBEsol": 536.87}, "shifts": [{"from": "the substrate's own line", "eV": {"r²SCAN": -1.15, "HSE06": -1.16, "PBEsol": -1.07}, "initial-state_part_in_r²SCAN_eV": -0.56, "final-state_part_in_r²SCAN_eV": -0.59}], "in_r²SCAN": {"bader_charge_without_and_with_the_hole_e": [-1.46, -0.83], "correction_for_the_hole's_images_already_included_eV": 2.15}}], "agreement_of_the_functionals": {"shifts_whose_sign_they_agree_on": 9, "shifts_whose_sign_they_disagree_on": 0, "other_shifts_within_0.1_eV_of_zero_in_one_or_more": 1, "their_mean_span": "0.11 eV, or 12% of the shifts' mean size"}, "clean_face's_top_atoms'_binding_energies_in_r²SCAN_eV": ["O bonded to H and Si, 0.3 Å deep: 538.52", "O bonded to 2 Si, 1.3 Å deep: 538.13", "O bonded to 2 Si, 1.9 Å deep: 538.04", "O bonded to 2 Si, 2.9 Å deep: 537.98"], "structure": {"about": "In Å, with z along the outward normal. The atoms with lines are numbered, and the rest of the species and the slab's nearest atoms follow.", "cell_ang": [[12.857, 0.0, 0.0], [-2.052, 12.692, 0.0], [0.0, 0.0, 23.0]], "atoms": ["Hf1 0.00 0.00 0.00", "O2 1.29 -1.43 -0.33", "C3 -2.60 -1.93 0.15", "O4 -1.75 -0.83 -0.12", "C5 0.33 2.30 1.02", "C6 -0.72 1.66 1.72", "C7 0.22 3.54 0.20", "O8 0.01 1.00 -1.66", "C 1.51 1.56 1.28", "C 1.19 0.48 2.14", "C -0.19 0.54 2.41", "H -1.76 1.96 1.71", "H 0.99 3.57 -0.57", "H 0.34 4.43 0.82", "H -0.75 3.61 -0.30", "H 2.48 1.78 0.86", "H 1.88 -0.27 2.50", "H -0.75 -0.15 3.03", "H -3.61 -1.72 -0.22", "H -2.65 -2.11 1.23", "H -2.22 -2.82 -0.35", "H 2.22 -1.62 -0.53", "Si 0.22 1.64 -3.10", "H 0.49 -2.44 -1.40", "H -2.79 0.08 -1.38", "O 3.69 -2.27 -1.64", "H 3.78 -3.23 -1.60", "O -0.18 -2.90 -1.94", "O -1.11 2.47 -3.50", "O 1.49 2.65 -3.04", "O 0.45 0.49 -4.23", "O -3.41 0.51 -2.01", "Si 3.95 -1.59 -3.11", "O 2.64 -0.71 -3.47", "H -3.56 3.06 -1.61", "O -3.95 -3.87 -3.05", "O -3.89 3.96 -1.72", "O -2.78 -1.54 -3.59"]}, "run_times": ["the ground state of a slab in VASP, in PBEsol and then r²SCAN and then HSE06, with its answer to a field (132 atoms): 1,693 s on 16 vCPUs (AMD EPYC).", "a core hole of a slab in VASP, in PBEsol and then r²SCAN and then HSE06, 8 runs (132 atoms): 698 to 1,621 s each on 16 vCPUs (AMD EPYC, Intel Xeon)."]}